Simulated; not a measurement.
{"fragment": "CHOH", "formula": "CH2O", "covered_by": "N(CH3)2*, 4 in the cell, or 3.6 a nm²", "face": "Mo(321)", "about": "Part of a network of reactions for the thermal atomic layer deposition of Mo on itself. The slab was cut from the crystal at rev-vdW-DF2's lattice (a = 3.149 Å), and is 8.2 Å thick, with its lowest 45% of atoms held. It has narrow (110) terraces, between close-packed steps. In rev-vdW-DF2's tests of this slab with Cl, CO and an adatom, a finer k-mesh than the energies' moved an energy of adsorption by up to 0.02 eV (0.9%), a wider cell (where the site was the same) by 0.010 eV (0.5%), and more held layers by 0.007 eV (0.4%), where the percentages are of those energies' mean size.", "method": "Plane-wave PAW DFT in our DFT code. rev-vdW-DF2 made the structures and vibrations, from starts that learned potentials proposed, and r²SCAN+rVV10, optB88-vdW and RPBE are single points on those structures. optB88-vdW is close kin to rev-vdW-DF2, so their agreement shows little. RPBE has no dispersion, so it binds large fragments too weakly, to the slab and to each other. A star marks what is adsorbed. Energies are electronic, with no zero-point energy unless they say so. PET-MAD ran with D3 dispersion. The slab is Mo66, with its lowest 30 atoms held, in a cell of 1.11 nm² by 25 Å, with a dipole correction. Its k-mesh is 2×2 shifted for structures and 3×3 for energies, which are extrapolated from a Gaussian smearing of 0.2 eV. Each energy had a search for lower electronic states. rev-vdW-DF2's also tested for a magnet, and the other methods have spin only where it found one. In a bond or a structure the slab's atoms are marked (s) and the layer's (l), and z is from the slab's highest atom under the layer alone. Atoms count as bonded within 1.22 times the sum of their covalent radii plus 0.1 Å, and hollows of different stacking aren't told apart. Wavenumbers are with the slab held still, so by the reduced mass the stretch of a bond to one of its atoms is too low, by up to about half where that atom is much the lighter. The layer is held still too, so the stretch of a heavy atom's bond to one of its light atoms can be several times too low. The layer's copies are spectators, and whatever the equation names is added to them. Every structure has that same count, which stay whole on the slab but are arranged anew, and its energy is taken against the layer alone, as its own search arranged it, which needn't be the lowest way. What is added can squeeze the spectators into the rest of a small cell, which can cost more than on a wide face at this coverage. Only a metal atom that is added, bare or in a complex, may bond to spectators, and not if one of its ligands is their like. Any other bond to one counts as another species, and so as another step. Whether such a layer would form, or last at a process's temperature, isn't tested here.", "the_layer_alone_in_rev-vdW-DF2": {"copies_by_their_bonds": {"N to 2 Mo": 4}}, "known_errors": ["Against 9 binding energies of H, O and small molecules on Ru, Rh and Ir, derived from measurements, the mean absolute error was 0.33 eV (29% of the mean size) in rev-vdW-DF2, 0.49 (43%) in r²SCAN+rVV10, 0.33 (29%) in optB88-vdW and 0.29 (25%) in RPBE. In rev-vdW-DF2, all of them were too strong. RPBE's error is mostly that of NH₃ and two alkanes, which it binds too weakly or not at all. In rev-vdW-DF2, 7 differences between them of over 0.2 eV (0.61 on average) were 25% off, and 100% had the right sign. So rev-vdW-DF2 missed our pass mark (0.2 eV and 25%, with differences under 50% off and 85% right in sign). Trends between faces are barely tested. No measured case had a halogen, a precursor or a large ligand, or was on Mo or a compound.", "That check is of clean faces. Among spectators only two values were checked, water's binding among O on Ru and CO's barrier to burning among O on Rh (with 0.44 of a layer, against the measured 0.5), and the mean absolute error was 0.18 eV (20% of the mean size) in rev-vdW-DF2, 0.33 (37%) in r²SCAN+rVV10, 0.18 (21%) in optB88-vdW and 0.27 (30%) in RPBE. These are too few for a pass.", "A lower arrangement may exist. A fragment that is no step's reactant has seldom had such a start.", "Of 161 random states and tops on covered faces, a search twice as long from another seed found one lower by over 0.1 eV for 29 (18%), by 1.12 eV at most, and only a higher one for 25. It found one for 1 of the 2 that had none.", "In 14 random cases with no spin in the narrower cells, VASP's r²SCAN+rVV10 gave the saddles' heights over their two ends within 0.008 eV of this program's on average (1.0% of their mean size), and 0.04 eV at worst."], "search": "The learned potential PET-MAD relaxed 68 starts, and then 32 changes to the lowest. Some were set aside, as it bonded to a spectator (1 start). Another learned potential relaxed the lowest again. DFT relaxed 6 of the proposed structures. The given state is from one that was taken from the path of a step.", "reaction": "CH4(g) + H2O(g) → CHOH* + 2 H2(g)", "its_energy_eV": {"covered": {"rev-vdW-DF2": 1.28, "r²SCAN+rVV10": 1.34, "optB88-vdW": 1.32, "RPBE": 2.36, "range": "1.08 eV, 69% of their mean size (0.06 eV without RPBE)", "signs": "agree"}, "clean": {"rev-vdW-DF2": 0.91, "r²SCAN+rVV10": 1.03, "optB88-vdW": 0.93, "RPBE": 1.73}}, "rise_from_the_clean_face_eV": {"rev-vdW-DF2": 0.36, "r²SCAN+rVV10": 0.32, "optB88-vdW": 0.39, "RPBE": 0.63, "range": "0.31 eV, 73% of their mean size (0.07 eV without RPBE)", "signs": "agree"}, "in_rev-vdW-DF2": {"bonded": "C to 3 Mo; H to 1 Mo; O to 1 Mo", "bonded_on_the_clean_face": "C to 3 Mo; O to 1 Mo", "bonds_to_the_slab_Å": {"C1–Mo(s)": [2.11, 2.21, 2.33], "H2–Mo(s)": [2.06], "O3–Mo(s)": [2.36]}, "own_bonds_Å": {"C1–H2": 1.15, "C1–O3": 1.44, "O3–H4": 1.0}, "bader_charge_e": -0.82, "bader_charges_e": {"C1": -0.26, "H2": -0.02, "O3": -1.06, "H4": 0.51}, "work_function_eV": {"the_layer_alone": 3.26, "with_it": 3.25}, "wavenumbers_cm-1": "160 203 283 349 428 592 679 895 1134 1285 2424 3092", "to_the_nearest_spectators_Å": ["H4–H(l) 2.02", "H2–H(l) 2.23", "O3–H(l) 2.36"], "structure_Å": "C1 0.00 0.00 0.14; H2 -0.37 0.90 0.75; O3 0.93 -0.65 1.03; H4 0.89 -1.61 0.77; Mo(s) -0.93 -0.70 -1.62; Mo(s) 0.10 1.90 -0.99; Mo(s) 2.05 -0.07 -0.95; H(l) 1.38 -3.00 2.15; H(l) -2.40 1.01 1.67; H(l) 2.78 0.21 2.22"}, "doubts": ["Some of these results are doubtful; see the notes after them."], "notes_on_the_results": {"doubts": ["In rev-vdW-DF2 1 of 6 starts of CHOH* didn't stay as they were. The lowest of those became COH* + H*, 0.01 eV above the given state, which may be short-lived."]}, "run_times": ["a search for a fragment's layers with the learned potential PET-MAD (156 atoms): 4,475 s on 16 vCPUs (AMD EPYC).", "anneals by molecular dynamics, and relaxations with a learned potential, and not DFT (102 atoms): 119 s on one shared H100.", "relaxations with a learned potential, and not DFT, 2 runs (102 to 106 atoms): 1 to 2 s each on one shared H100.", "rev-vdW-DF2 relaxation of a slab in our DFT code, 11 runs (102 to 106 atoms): 121 to 388 s each on 16 vCPUs (AMD EPYC, Intel Xeon).", "rev-vdW-DF2 single point on a slab in our DFT code, with a search for lower electronic states, 3 runs (102 to 106 atoms): 28 to 530 s each on 16 vCPUs (AMD EPYC).", "a search for a fragment's poses with the learned potential PET-MAD (70 atoms): 116 s on 16 vCPUs (AMD EPYC).", "a search for a fragment's poses among spectators with the learned potential PET-MAD (106 atoms): 594 s on 16 vCPUs (AMD EPYC).", "r²SCAN+rVV10 single point on a slab in our DFT code, with a search for lower electronic states, 2 runs (102 to 106 atoms): 228 to 499 s each on 16 vCPUs (AMD EPYC, Intel Xeon).", "optB88-vdW single point on a slab in our DFT code, with a search for lower electronic states, 2 runs (102 to 106 atoms): 60 to 95 s each on 16 vCPUs (AMD EPYC).", "RPBE single point on a slab in our DFT code, with a search for lower electronic states, 2 runs (102 to 106 atoms): 81 to 137 s each on 16 vCPUs (AMD EPYC, Intel Xeon).", "rev-vdW-DF2 force constants of an adsorbate by finite differences in our DFT code (106 atoms): 370 s on 16 vCPUs (AMD EPYC)."]}